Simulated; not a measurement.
{"formula": "Sr3Al2Bi4", "space_group": "C2/c", "property": "spin–orbit splittings at the band edges", "method": {"name": "r²SCAN with spin–orbit coupling", "program": "dft", "known_error": "In our tests on 11 semiconductors with no atom heavier than tellurium, r²SCAN's split-off energies were typically 5% under the measured ones (in Carrier and Wei, arXiv:cond-mat/0403409), while its gaps are usually too narrow, and its spin splittings have had only one test against measurement (Sakano et al., arXiv:1205.3005)."}, "notes": ["The bands, and so the gap, were made self-consistent with spin–orbit coupling, with no atom moved.", "The crystal has an inversion, which with time reversal keeps every level twofold, so no band's spins are split.", "Coordinates of k are in the reciprocal axes of the conventional cell.", "The remaining notes are on the crystal's structure and ground state.", "The ground state's two gaps alone don't show whether spin–orbit coupling has inverted the bands.", "Without spin–orbit coupling, the gap in r²SCAN+rVV10 of a compound of Pb, Bi or Po can be far wider than the real one, as it is in PbTe and Bi₂Te₃.", "With spin–orbit coupling a gap in r²SCAN+rVV10 is usually too narrow, unless the bands are inverted, so it needn't be nearer the real one than the gap without."], "caution": "Some of these results are doubtful; see the notes after them.", "structure": {"cell": {"a": 14.705, "b": 11.455, "c": 7.319, "beta": 91.61}, "sites": [["Sr", "4e", 0, 0.1002, 0.25], ["Sr", "8f", 0.1235, 0.375, 0.9766], ["Al", "8f", 0.2059, 0.1229, 0.5804], ["Bi", "8f", 0.1111, 0.3278, 0.4783], ["Bi", "8f", 0.1542, 0.0889, 0.9329]], "relaxed_in": "r²SCAN+rVV10", "starting_structure": "a calculated one from the Alexandria database"}, "values": {"r²SCAN_gap_without_the_coupling_eV": 0.55, "r²SCAN_gap_with_the_coupling_eV": 0.14, "valence_top_at": "Γ", "conduction_bottom_at": "near k = (0.37, 0, −0.02)", "valence_spin_splitting_meV": 0, "valence_spin_splitting_coefficient_α_eV_Å": 0, "conduction_spin_splitting_meV": 0, "conduction_spin_splitting_coefficient_α_eV_Å": 0}, "ground_state": {"method": "r²SCAN+rVV10", "program": "dft", "energy_above_hull_meV_per_atom": 13, "magnetic_order": "none"}, "notes_on_the_results": {"notes": ["In so narrow a gap the coupling may have inverted the bands, which this calculation doesn't check.", "Without the coupling, the valence edge at Γ has three levels within 623 meV. With it, the second pair of levels there lies 444 meV lower than the first, and the third 1.29 eV lower. The closest fit to one threefold level has a split-off energy of 963 meV. That doesn't count as a value, since levels so far apart may be unrelated, and fit by chance.", "Without the coupling, the conduction edge isn't a threefold level that lies clear of the other bands, so it gets no split-off energy."]}, "run_times": {"this_property": ["r²SCAN single point (18 atoms, 16 k-points): 17 s on 4 vCPUs (AMD EPYC).", "r²SCAN single point (18 atoms, 72 k-points): 12 s on 16 vCPUs (AMD EPYC).", "r²SCAN single point with band energies, 3 runs (18 atoms, 48 k-points): from 14 s (bands at 32 k-points) to 26 s (bands at 81 k-points) on 16 vCPUs (AMD EPYC), summing to 63 s.", "r²SCAN+SOC single point with band energies (18 atoms, 24 k-points, with a search for the band edges over many further k-points): 30 s on 16 vCPUs (AMD EPYC).", "Together these used 29 vCPU-minutes."]}}